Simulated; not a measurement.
{"material": "amorphous As₂₆In₁₂Te₆₂", "nominal_atomic_percent": {"As": 26.0, "In": 12.0, "Te": 62.0}, "how_its_cells_were_made": "A learned potential (a NEP) cooled 6 melts of about 100 atoms (starting temperature 1200 K) at 0.7 K/ps, under 0.3 GPa, and another, PET-MAD, annealed them. VASP, in r²SCAN+rVV10 without spin, then relaxed each glass's atoms and volume at 0 K. The melts were cooled under a load, which was chosen to bring six trial glasses near their measured densities. So fast a quench leaves more disorder than a real glass has, and the composition may really crystallise or unmix.", "cell": "Number 2 of 6. One cell's values scatter about the glass's.", "atoms_in_the_cell": {"As": 26, "In": 12, "Te": 62}, "structure": {"method": "A learned potential's quench, last relaxed in r²SCAN+rVV10 by our DFT code.", "cubic_cell_side_angstrom": 15.061, "positions_angstrom": {"As": [[3.14, 11.5, 1.55], [3.39, 14.88, 13.64], [6.16, 13.97, 13.96], [3.46, 5.28, 2.67], [6.67, 1.36, 14.14], [8.48, 14.74, 2.77], [1.24, 4.99, 9.6], [4.26, 1.93, 14.6], [5.31, 6.17, 4.25], [3.86, 14.92, 11.23], [10.27, 0.86, 14.79], [12.02, 15.05, 3.01], [1.81, 6.53, 4.08], [8.34, 6.38, 9.58], [6.25, 13.96, 11.49], [10.43, 14.06, 1.36], [10.38, 3.93, 13.81], [1.81, 11.78, 8.26], [13.23, 11.68, 4.11], [4.51, 2.18, 10.72], [3.71, 7.32, 5.71], [11.67, 4.15, 4.3], [10.09, 14.5, 12.75], [13.34, 9.81, 8.25], [8.98, 5.92, 13.36], [10.94, 3.71, 11.42]], "In": [[3.84, 9.75, 13.09], [14.57, 10.44, 0.41], [11.97, 9.03, 13.06], [12.95, 4.97, 8.16], [6.69, 10.08, 10.09], [8.09, 9.13, 13.16], [9.7, 2.72, 7.23], [2.84, 13.86, 4.79], [6.45, 7.83, 1.21], [14.09, 11.87, 11.55], [12.07, 7.86, 4.74], [4.88, 5.2, 8.49]], "Te": [[10.2, 6.17, 3.58], [4.27, 11.19, 10.77], [3.99, 0.08, 7.07], [10.02, 7.91, 14.87], [6.93, 7.01, 7.46], [14.04, 13.49, 2.26], [12.95, 5.53, 11.07], [12.84, 12.24, 9.08], [14.64, 6.53, 2.04], [0.99, 10.58, 2.8], [3.93, 9.7, 4.73], [7.33, 12.89, 5.68], [9.06, 10.94, 2.41], [7.75, 9.98, 7.58], [7.25, 1.7, 1.64], [6.5, 7.56, 11.42], [0.98, 2.18, 2.09], [8.51, 12.79, 13.93], [14.21, 6.8, 6.37], [2.01, 11.63, 14.23], [0.96, 4.48, 5.46], [5.37, 3.99, 5.7], [2.8, 2.95, 8.81], [12.32, 9.66, 2.44], [14.58, 8.08, 13.74], [12.39, 3.04, 1.96], [4.01, 11.84, 6.63], [3.69, 3.64, 12.7], [10.28, 5.43, 7.57], [6.47, 0.48, 5.57], [0.23, 14.4, 11.36], [1.0, 14.35, 7.93], [3.54, 14.08, 2.1], [9.3, 10.95, 11.4], [7.1, 2.09, 8.1], [11.28, 13.28, 4.84], [1.08, 4.58, 0.79], [0.8, 0.31, 13.87], [3.21, 7.11, 13.74], [2.97, 2.78, 4.2], [8.39, 12.76, 8.25], [3.08, 6.78, 10.1], [6.82, 12.72, 2.37], [0.29, 4.27, 11.91], [12.85, 1.27, 14.31], [12.36, 1.5, 11.52], [7.79, 8.79, 3.49], [0.51, 10.14, 6.77], [12.47, 5.01, 0.03], [7.01, 4.13, 10.25], [12.49, 11.74, 13.91], [7.07, 5.34, 15.05], [0.44, 9.38, 11.45], [10.9, 8.71, 10.5], [3.56, 7.79, 1.39], [9.74, 2.38, 4.47], [0.13, 14.21, 5.27], [6.13, 10.28, 14.77], [11.47, 10.08, 6.39], [11.63, 1.03, 8.43], [13.81, 2.41, 7.47], [8.39, 0.52, 11.06]]}}, "density": {"method": "The volume that VASP's r²SCAN+rVV10 gave after the learned potential's quench.", "known_error": "It was about 4% under the measured density in 32 chalcogenide glasses and films.", "g_per_cm3": 5.46}, "thermal_conductivity": {"method": "Calculated by the harmonic theory of Allen and Feldman, in r²SCAN+rVV10 without spin, by our plane-wave PAW DFT code. That relaxed the cell's atoms again at its volume, to 0.003 eV/Å, and found its force constants by perturbation theory, at 300 eV and Γ. They were interpolated to 4×4×4 wavevectors. The long-ranged forces of the Born charges are left out in this cell, where the filled and empty levels at that k-point, which may be a defect's, lie within 0.5 eV, and the levels there are smeared by 0.05 eV. A mode's diffusivity sums its couplings to the others by the heat flux, and we gave that sum's delta function a Gaussian's standard deviation of 0.3 meV, which is four spacings of the lower half of the modes. The modes have Bose–Einstein statistics, and the structure is frozen at every temperature. Anharmonicity, the long free paths of sound waves, any electrons' heat and a film's interfaces are left out.", "known_error": "It usually reads low, and it failed its check on changes. For about 35 chalcogenide glasses and films at room temperature, it gave a median of about 0.75 of the measured value, and 0.6 to 1.15 for eight in ten. Most bulk selenides read about 0.7, as did Ge₂Sb₂Te₅, the best-measured film, while one laboratory's films and two Te-rich glasses mostly read high. It followed the changes among bulk Ge–Ga–Se glasses, but among like tellurides it did worse than assuming none. Other temperatures are unchecked, and many such glasses soften or crystallise below 600 K.", "at_300_k_w_per_m_k": 0.122, "along_x_y_and_z_at_300_k_w_per_m_k": [0.134, 0.116, 0.116], "by_temperature_w_per_m_k": {"100 K": 0.115, "150 K": 0.119, "200 K": 0.121, "250 K": 0.122, "300 K": 0.122, "400 K": 0.123, "500 K": 0.123, "600 K": 0.123}}, "run_times": ["r²SCAN+rVV10 relaxation, perturbation theory and Allen–Feldman sums in our DFT code (100 atoms): 2,924 s on 16 vCPUs (AMD EPYC)."]}